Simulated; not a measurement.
{"formula": "MgCd4Se5", "space_group": "I-4", "property": "point defect", "of": {"defect": "In on Cd's site"}, "method": {"name": "HSE06 supercell at one k-point, with the atoms held where r²SCAN+rVV10 left them after a search in PBEsol, and corrected for its size", "program": "VASP 6.6.1, with our DFT code for the band gap and the permittivities, and pydefect 0.10.1 for the correction"}, "notes": ["Charges from +1 to −1 were calculated, in a supercell of 50 atoms whose images lie 9.6 Å apart. There, at one mean-value k-point, away from Γ, VASP relaxed nine defect structures with PBEsol, and then, with r²SCAN+rVV10, the best at each charge that the defect held. A relaxation stops, often at its first step in the second functional, once it is predicted to gain under 4 meV more in the first or 8 meV in the second, and that gain is counted. One that runs out of steps may have up to 50 meV left. The size correction (after Kumagai and Oba) uses a static permittivity of 9.0.", "Only the nearest neighbours are listed, so longer bonds may be left out.", "A shallow level's depth isn't the hybrid's own, since the model takes its mass and permittivity from the study in r²SCAN.", "The remaining notes are on the crystal's structure and ground state.", "The gap in r²SCAN+rVV10 is typically 20 to 30% too narrow, by our tests."], "structure": {"cell": {"a": 9.589, "c": 6.065}, "sites": [["Mg", "2a", 0, 0, 0], ["Cd", "8g", 0.1003, 0.2984, 0.5008], ["Se", "2c", 0, 0.5, 0.25], ["Se", "8g", 0.0973, 0.8044, 0.757]], "relaxed_in": "r²SCAN+rVV10", "starting_structure": "a calculated one, made by putting other elements into a structure from the Materials Project or the Crystallography Open Database and relaxing it with the learned potential PET-OMat"}, "values": {"host_band_gap_eV": 1.94, "stable_charges": [1, 0], "transition_levels": [{"charges": "+1/0", "above_valence_band_eV": 1.92, "below_conduction_band_eV": 0.02, "kind": "shallow donor"}]}, "ground_state": {"method": "r²SCAN+rVV10", "program": "our DFT code", "energy_above_hull_meV_per_atom": 6, "magnetic_order": "none"}, "notes_on_the_results": {"notes": ["VASP then ran HSE06 on two of the defect's structures and on the perfect cell, with the atoms held. Those are the states that were stable in r²SCAN or might become so, and the hybrid hasn't tested any other charge. The valence-band top is the perfect cell's highest level, moved by r²SCAN's step from its k-point to the true top, and the gap of 1.9 eV is HSE06's by our DFT code.", "As the Fermi level rises through the gap, the defect's charge goes from +1 to 0. (+1/0) is shallow: no deeper state of its electron was found, and a hydrogen-like model with a calculated band mass of 0.14 free-electron masses binds it by roughly 0.024 eV. No negative state was found to be stable in the gap.", "Counting from the valence-band top, the study from r²SCAN+rVV10's energies, in the same gap, has (+1/0) shallow, about 0.024 eV from the conduction-band bottom by a hydrogen-like model.", "At a charge of +1, it has 4 Se at 2.59 Å, where Cd had 4 Se at 2.64 Å.", "At a charge of −1 the extra electrons spread widely from each of the search's usual starting structures that settled in PBEsol, whose conduction band lies too low. So two distorted starting structures were relaxed again at a k-point where that band lies 0.95 eV higher. The lowest structure that kept those electrons localised was relaxed in r²SCAN+rVV10 at the usual k-point, and kept them there too."], "on_the_method": {"known_error": "Twenty donors' levels were 0.13 eV from measured ones on average, but the eight deeper than 0.1 eV were 0.3 off and the worst 1.2."}}, "run_times": {"this_property": ["Our DFT code, r²SCAN single point, 2 runs (10 atoms): 7 s (32 k-points) and 14 s (160 k-points) on 4 vCPUs (AMD EPYC).", "Our DFT code, r²SCAN single point with band energies, 2 runs (10 atoms, 32 k-points): 7 s (bands at 3 k-points) and 23 s (bands at 45 k-points) on 4 vCPUs (AMD EPYC).", "Our DFT code, HSE06 single point (10 atoms, 45 k-points): 44 s on 16 vCPUs (Intel Xeon).", "Our DFT code, r²SCAN single point with band energies (10 atoms, 81 k-points, bands at 4 k-points): 11 s on 4 vCPUs (AMD EPYC).", "Our DFT code, r²SCAN DFPT Γ-point phonons, permittivity and Born charges with their ground state (10 atoms, 48 k-points, 192-point k-mesh for the density and further k-points of its own for the field's response): 6.6 min on 4 vCPUs (Intel Xeon Platinum 8488C).", "pydefect, finite-size charge corrections, 15 runs: 2 to 3 s each on 4 vCPUs, summing to 32 s.", "Its runs, timed or not, include those on the perfect crystal, and the semilocal search for the defect's structures."]}}